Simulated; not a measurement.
{"formula": "Cs2GeO2S", "space_group": "C2/m", "property": "band gap", "method": {"name": "HSE06, without phonons or spin–orbit coupling, but for the values that name the coupling", "program": "dft", "known_error": "In our tests on crystals other than halides to which it gave 4 to 6 eV, HSE06 missed 14 measured band gaps by 0.4 eV on average, nearly always too narrow, and 28 edges of absorption by as much, either way."}, "structure": {"cell": {"a": 13.242, "b": 6.828, "c": 8.967, "beta": 127.92}, "sites": [["Cs", "4i", 0.0864, 0, 0.3104], ["Cs", "4i", 0.3524, 0, 0.2481], ["Ge", "4i", 0.3887, 0, 0.8241], ["O", "4g", 0, 0.3142, 0], ["O", "4i", 0.3831, 0, 0.6281], ["S", "4i", 0.2065, 0, 0.7728]], "relaxed_in": "r²SCAN+rVV10", "starting_structure": "a calculated one from the Open Quantum Materials Database"}, "values": {"band_gap_eV": 4.37, "gap_type": "direct", "valence_top_at": "Γ", "conduction_bottom_at": "Γ", "least_direct_gap_eV": 4.37, "band_gap_with_spin_orbit_eV": 4.37}, "ground_state": {"method": "r²SCAN+rVV10", "program": "dft", "energy_above_hull_meV_per_atom": 32, "band_gap_eV": 3.61, "magnetic_order": "none"}, "notes_on_the_results": {"notes": ["Spin–orbit coupling doesn't change the gap in r²SCAN on this structure, and so is taken not to change HSE06's."]}, "run_times": {"this_property": ["HSE06 single point with band energies (12 atoms, 18 k-points, bands at 4 k-points): 21 s on 16 vCPUs (Intel Xeon).", "r²SCAN single point, 2 runs (12 atoms): 13 s (36 k-points) and 36 s (135 k-points) on 4 vCPUs (Intel Xeon).", "r²SCAN single point with band energies (12 atoms, 36 k-points, bands at 68 k-points): 9 s on 16 vCPUs (Intel Xeon).", "r²SCAN single point with band energies (12 atoms, 36 k-points, bands at 11 k-points): 20 s on 4 vCPUs (Intel Xeon).", "r²SCAN+SOC single point with band energies (12 atoms, 36 k-points, with a search for the band edges over many further k-points): 32 s on 16 vCPUs (Intel Xeon).", "Together these used 21 vCPU-minutes.", "Of these, the runs added for a study of the band edges with spin–orbit coupling (methods run: r²SCAN, r²SCAN+SOC) used 16 vCPU-minutes.", "A calculation may also rest on runs that weren't added for it."]}}